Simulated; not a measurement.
{"series": "Loss of X from HfIX3 as a radical, in the gas", "what_changes": "the ligand X", "about": "These values are gathered from the members' own records, and the series may have further members that aren't given here. A pair of members is compared in the methods that have both. The methods disagree on it if two put it in opposite orders, each by more than any stated margin, and it's otherwise too close to tell if one is within that margin. Signs are counted likewise. A percentage is null where the mean size is within the margin. Agreement between methods doesn't show that they're right.", "quantities": [{"quantity": "the reaction's enthalpy at 298 K, in kJ/mol", "methods_and_checks": ["Single points, in Gaussian bases, on PBE0-D3(BJ) structures, with shared vibrational and spin–orbit terms. CCSD(T) is in a triple-zeta basis, with MP2's correction to quadruple zeta. A member may never have been made. The check that follows covers only the members that are marked as within it. On 30 measured transition metals' bond enthalpies (nearly all to F, Cl or methyl, and none of them to Zr or Hf), ωB97M-V is off by a mean of 18 kJ/mol (4.8%), and passes the marks that were set beforehand."], "members": [{"member": "HfCl3I (X = Cl)", "ωB97M-V": 502.3, "PBE0-D3(BJ)": 499.8, "r²SCAN-D4": 505.1, "ωB97M(2)": 503.0, "CCSD(T)": 501.2}, {"member": "HfI(NMe2)3 (X = NMe2, dimethylamido)", "ωB97M-V": 409.5, "PBE0-D3(BJ)": 392.6, "r²SCAN-D4": 383.2, "ωB97M(2)": 418.4, "CCSD(T)": 417.3}, {"member": "HfI(OMe)3 (X = OMe, methoxo)", "ωB97M-V": 492.9, "PBE0-D3(BJ)": 474.9, "r²SCAN-D4": 472.1, "ωB97M(2)": 498.4, "CCSD(T)": 508.7}], "agreement": {"margin": 4.0, "all methods": {"on_each_member's_sign": {"agree": 3, "disagree": 0}, "on_each_pair's_order": {"agree": 2, "disagree": 1}}, "PBE0-D3(BJ) against ωB97M-V": {"on_each_member's_sign": {"agree": 3, "disagree": 0}, "on_each_pair's_order": {"agree": 3, "disagree": 0}, "mean_difference": -12.5, "mean_absolute_difference_as_percent_of_the_mean_size": 2.7, "mean_absolute_difference_in_changes_between_members_as_percent_of_their_mean_size": 16.7}, "r²SCAN-D4 against ωB97M-V": {"on_each_member's_sign": {"agree": 3, "disagree": 0}, "on_each_pair's_order": {"agree": 3, "disagree": 0}, "mean_difference": -14.8, "mean_absolute_difference_as_percent_of_the_mean_size": 3.6, "mean_absolute_difference_in_changes_between_members_as_percent_of_their_mean_size": 31.4}, "ωB97M(2) against ωB97M-V": {"on_each_member's_sign": {"agree": 3, "disagree": 0}, "on_each_pair's_order": {"agree": 3, "disagree": 0}, "mean_difference": 5.03, "mean_absolute_difference_as_percent_of_the_mean_size": 1.1, "mean_absolute_difference_in_changes_between_members_as_percent_of_their_mean_size": 8.8}, "CCSD(T) against ωB97M-V": {"on_each_member's_sign": {"agree": 3, "disagree": 0}, "on_each_pair's_order": {"agree": 2, "disagree": 1}, "mean_difference": 7.5, "mean_absolute_difference_as_percent_of_the_mean_size": 1.8, "mean_absolute_difference_in_changes_between_members_as_percent_of_their_mean_size": 18.2}}}, {"quantity": "the length of the bond that breaks, in Å", "methods_and_checks": ["Relaxed in PBE0-D3(BJ), in the DFT code. On 33 measured gas-phase bond lengths, PBE0-D3(BJ) is off by a mean of 0.009 Å (0.5%), and passes the marks that were set beforehand."], "members": [{"member": "HfCl3I (X = Cl)", "PBE0-D3(BJ)": 2.3}, {"member": "HfI(NMe2)3 (X = NMe2, dimethylamido)", "PBE0-D3(BJ)": 2.004}, {"member": "HfI(OMe)3 (X = OMe, methoxo)", "PBE0-D3(BJ)": 1.894}]}]}